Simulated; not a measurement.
{"formula": "TiPd4Au", "space_group": "Cmme", "property": "orbital make-up of the electronic states", "method": {"name": "r²SCAN, with Löwdin's projections of the states", "program": "our DFT code", "known_error": "In our tests on 61 crystals, our DFT code and VASP agreed within 0.05 eV on a centre and 1 point on a share nine times in ten, but another choice of orbitals often changes a share by 10 to 60% of itself, and typically moves a centre by 0.1 eV, or by 0.3 for an early metal's d and 0.7 for a metal's p."}, "notes": ["Our DFT code projects the states on free atoms' orbitals, made orthogonal by Löwdin's method, and our own script averages over energy, so counts and shares are approximate.", "A shell's centre is the mean energy of the middle 80% of its filled states, over all its element's atoms, and its marks are the means around their 10% and 90% points. Its count includes its share of the bonds, so a formally empty shell has one too.", "Energies are from the Fermi level, and states are counted down to −12 eV, or −17 for Ti 3d. A shell may have gaps between its marks, so its centre is a mean and needn't be a level. Weight in a distant band can pull a mark far out, and the centre too.", "Densities of states are of both spins, and are converged to about 5%, except beside narrow peaks and in dips. Those at the Fermi level are averaged over about 0.1 eV, so beside a steep edge they take in its tail.", "The rest of the states lies in shells that aren't named, such as most elements' outer s, or in no orbital, as between the atoms. Most metals' empty p shells aren't projected on, so their neighbours' counts and shares take in part of that weight.", "These states are calculated without spin–orbit coupling, which would split Au 5d."], "values": {"filled_shells": {"Ti 3d": {"electrons_per_atom": 2.6, "centre_eV": -2.44, "lower_mark_eV": -5.4, "upper_mark_eV": -0.3}, "Pd 4d": {"electrons_per_atom": 9.3, "centre_eV": -2.8, "lower_mark_eV": -5.0, "upper_mark_eV": -0.9}, "Au 5d": {"electrons_per_atom": 9.6, "centre_eV": -4.83, "lower_mark_eV": -5.9, "upper_mark_eV": -2.1}}, "states_at_the_fermi_level_per_eV_per_atom": 0.64, "mean_states_per_eV_per_atom_in_ranges_from_the_fermi_level": {"−1.5 to 0 eV": 1.1, "−0.3 to 0 eV": 0.69, "0 to 0.3 eV": 0.44, "0 to 1.5 eV": 0.79}, "shares_at_the_fermi_level_percent": {"Pd 4d": 43, "Ti 3d": 31, "Au 5d": 4, "the rest": 23}, "states_at_the_fermi_level_per_eV_per_atom_of_its_element": {"Ti 3d": 1.17, "Pd 4d": 0.41, "Au 5d": 0.16}}, "structure": {"cell": {"a": 5.625, "b": 7.82, "c": 8.337}, "sites": [["Ti", "4g", 0, 0.25, 0.1777], ["Pd", "4a", 0.25, 0, 0], ["Pd", "4g", 0, 0.25, 0.4926], ["Pd", "8l", 0.25, 0, 0.3316], ["Au", "4g", 0, 0.25, 0.8347]], "relaxed_in": "r²SCAN", "starting_structure": "a calculated one from the Alexandria database"}, "ground_state": {"method": "r²SCAN", "program": "our DFT code", "energy_above_hull_meV_per_atom": 50, "magnetic_order": "none"}, "notes_on_the_results": {"notes": ["Within 1.5 eV of the Fermi level the density of states, per eV and atom and averaged over about 0.1 eV, is highest (1.60) at −1.20 eV. Within 1.5 eV of the Fermi level it is lowest (0.39) at +0.25 eV."]}, "run_times": {"this_property": ["Our DFT code, r²SCAN single point with density of states (12 atoms, 320 k-points, 1,800-point k-mesh for the density of states): 51 s on 16 vCPUs (Intel Xeon)."]}}